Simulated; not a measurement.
{"formula": "Na2SrThS4", "space_group": "P2/m", "property": "orbital make-up of the electronic states", "method": {"name": "r²SCAN+rVV10, with Löwdin's projections of the states", "program": "our DFT code", "known_error": "In our tests on 61 crystals, our DFT code and VASP agreed within 0.05 eV on a centre and 1 point on a share nine times in ten, but another choice of orbitals often changes a share by 10 to 60% of itself, and typically moves a centre by 0.1 eV, or by 0.3 for an early metal's d and 0.7 for a metal's p."}, "notes": ["Our DFT code projects the states on free atoms' orbitals, made orthogonal by Löwdin's method, and our own script averages over energy, so counts and shares are approximate.", "A shell's centre is the mean energy of the middle 80% of its filled states, over all its element's atoms, and its marks are the means around their 10% and 90% points. Its count includes its share of the bonds, so a formally empty shell has one too.", "Energies are from the valence-band top, and states are counted down to −12 eV, or −17 for Th 6d and S 3p. A shell may have gaps between its marks, so its centre is a mean and needn't be a level. Weight in a distant band can pull a mark far out, and the centre too.", "The shares of the highest filled and the lowest empty state are means over any states that are degenerate with them. Those within 0.3 eV can differ, since a flatter band nearby can outweigh that state.", "In reality the 5f states of Th are much changed by spin–orbit coupling and by correlation, which are left out, so their figures are only a rough guide.", "The rest of the states lies in shells that aren't named, such as most elements' outer s, or in no orbital, as between the atoms. Most metals' empty p shells aren't projected on, so their neighbours' counts and shares take in part of that weight.", "The empty d shell of Sr is projected on for the shares, and not for the counts.", "The d shells of Sr and Th are wide enough to take in part of the neighbours' states, so their weight in the filled states can be too high.", "The f shell of Th is empty in the free atom, so its count is mixed in from other states, and its weight in the filled states depends much on the projection.", "r²SCAN puts the empty f levels of Th too low, so their share of the lowest empty states can be too high.", "These states are calculated without spin–orbit coupling, which would split Th 5f and Th 6d.", "The remaining notes are on the crystal's structure and ground state.", "The gap in r²SCAN+rVV10 is typically 20 to 30% too narrow, by our tests."], "structure": {"cell": {"a": 6.973, "b": 4.183, "c": 7.245, "beta": 109.84}, "sites": [["Na", "1a", 0, 0, 0], ["Na", "1f", 0, 0.5, 0.5], ["Sr", "1e", 0.5, 0.5, 0], ["Th", "1g", 0.5, 0, 0.5], ["S", "2m", 0.2617, 0, 0.7349], ["S", "2n", 0.2628, 0.5, 0.2692]], "relaxed_in": "r²SCAN+rVV10", "starting_structure": "a calculated one from the Alexandria database"}, "values": {"filled_shells": {"Th 6d": {"electrons_per_atom": 2.3, "centre_eV": null, "lower_mark_eV": null, "upper_mark_eV": -1.1}, "Th 5f": {"electrons_per_atom": 0.7, "centre_eV": -0.92, "lower_mark_eV": -4.1, "upper_mark_eV": -0.3}, "S 3p": {"electrons_per_atom": 5.0, "centre_eV": -1.26, "lower_mark_eV": -2.5, "upper_mark_eV": -0.3}}, "shares_within_0.3_eV_of_the_valence_band_top_percent": {"S 3p": 90, "Th 5f": 4, "Sr 4d": 1, "Th 6d": 1, "the rest": 3}, "shares_within_0.3_eV_of_the_conduction_band_bottom_percent": {"Th 6d": 68, "S 3p": 9, "Sr 4d": 6, "Th 5f": 5, "the rest": 11}, "shares_of_the_highest_filled_state_percent": {"S 3p": 96, "Th 6d": 2, "Th 5f": 1, "the rest": 2}, "shares_of_the_lowest_empty_state_percent": {"Th 6d": 69, "Sr 4d": 11, "S 3p": 8, "the rest": 11}}, "ground_state": {"method": "r²SCAN+rVV10", "program": "our DFT code", "energy_above_hull_meV_per_atom": 26, "magnetic_order": "none"}, "notes_on_the_results": {"notes": ["Part of Th 6d lies far down, among the s bands, which pull its lower mark down to −11.1 eV, and can pull its centre too, which comes out at −3.18 eV, so neither is given as a value."]}, "run_times": {"this_property": ["Our DFT code, r²SCAN+rVV10 single point with density of states, 2 runs (8 atoms, 96 k-points, 936-point k-mesh for the density of states): 15 to 20 s each on 16 vCPUs.", "Of these, the runs added for the analysis of the shells (methods run: r²SCAN+rVV10) used 4.0 vCPU-minutes.", "Of these, the runs added for the analysis of the band edges (methods run: r²SCAN+rVV10) used 5.3 vCPU-minutes.", "A calculation may also rest on runs that weren't added for it."]}}